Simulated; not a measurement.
{"material": "amorphous SiO₂/largely crystalline HfO₂ with an oxide layer of 50% Hg and 50% Sn", "family": "dipole layers between amorphous silica and largely crystalline hafnia", "design": {"dopant": "Hg", "codopant": "Sn", "share": 50}, "added_cations_1e14_per_cm2": {"Hg": 3.63, "Sn": 3.63}, "method": "Learned potentials made this structure. NEP89 quenched the two films, and PET-MAD relaxed them, and then, with every mass set to 25 u, melted the middle of the stack at 5000 K, held it at 3200 K for 4.5 ps, cooled it to 1400 K in 9 ps and then to 100 K, and relaxed it. r²SCAN at 500 eV (PAW, Γ point, dipole correction) then relaxed it for up to 12 steps, towards 0.12 eV/Å. Atoms tagged 0 stayed where the potentials put them, and those tagged 2 moved as one body. The undoped stacks' and crystalline oxides' values were calculated beforehand in the DFT code, with the same PAW files. A threshold shift is the vacuum step of a blank, which is the same stack with a layer of HfO₂, less this stack's.", "check_against_measurements": "This method missed its check: for six elements, differences between mean shifts were 0.32 V off, where 0.25 was allowed and predicting no change gives 0.44. That supports a large change's direction, and not its size. The other quantities are unchecked. No measured shift was compared for Hg. No measured shift was compared for Sn.", "limits": "There is no silicon channel, gate metal or fixed charge, and the layer was put at the interface by hand. The potentials have no explicit long-range electrostatics. PET-MAD's energies favour large dipoles more than r²SCAN's do, so it probably exaggerates differences between layers. The slab's free faces can set its gap. The melt's height is fixed by an assumed volume for each oxide, which the added thickness mostly repeats.", "note": "This is one small glass. Its step scatters from glass to glass by 0.6 to 1.2 V, depending on the layer, so only the mean of many is a prediction. A state's shares are as the DFT code divides it among the atoms, and another division would give other shares.", "zero_of_the_shifts": "The blank only adds HfO₂ to HfO₂, which should shift nothing, yet its vacuum step lies 0.26 ± 0.05 V from that of the stack with no layer, for an unknown cause. So the zero of these shifts is unsure by about that much, and those from the blank were mostly more negative than the measured ones.", "threshold_shift_of_all_cells_V": {"mean": -0.387, "standard_error": 0.074, "cells": 104, "mean_from_the_stack_with_no_layer": -0.126}, "r2SCAN": {"vacuum_step_hafnia_less_silica_eV": -1.586, "slab_gap_eV": 0.868, "highest_filled_state_shares": {"O": 0.93, "Si": 0.0, "Hf": 0.05, "Sn": 0.02, "Hg": 0.0}, "lowest_empty_state_shares": {"O": 0.45, "Si": 0.0, "Hf": 0.03, "Sn": 0.01, "Hg": 0.5}, "threshold_shift_V": 0.204, "largest_force_left_eV_per_angstrom": 2.251, "dopants": {"Hg": {"effective_coordination_number": 2.47, "oxygen_bond_angstrom": 2.084, "share_of_its_oxygens_on_Si": 0.3, "share_of_its_oxygens_on_Hf": 0.7}, "Sn": {"effective_coordination_number": 5.31, "oxygen_bond_angstrom": 2.051, "share_of_its_oxygens_on_Si": 0.3, "share_of_its_oxygens_on_Hf": 0.7}}, "Si_O_Si_bridges": 41, "oxygens_on_one_Si": 14, "O_O_bonds": 0}, "structure_from_the_learned_potentials": {"cell_angstrom": [10.5, 10.5, 29.0], "elements": "O O O O O O O O Si O Si O O O Si O Si O O Si O Si O O Si Si Si O O O Si O O O Si O Si O O O Si O O O O O O O O Si Si Si Si O Si O O O O Si O O Si O Si O Si O O O Si Si Hf O O Hf Hf O O O O Hf O O O O O Hf O Hf O O O O Hf O O Hf O Hf O Hf O O O O O O Hf O O O O Hf Hf Hf O Hf O O Hf O O O Hf O Hf O O O Hf Hf O O Hf O Hf O O O Hf O Hf O Sn Hg O Sn O Hg O O O Sn Hg O Sn O O O Hg O O O", "tags": "00101010110110110010100000011110010101010110100010100010111100111010101121212222121221211112112121121212221122221211212211212212212211211112121111111111111111111111", "positions_angstrom": [[5.346, 7.885, 5.375], [6.791, 5.822, 5.776], [6.739, 8.536, 9.276], [0.037, 2.566, 6.591], [6.913, 4.14, 16.677], [3.437, 4.273, 8.01], [8.614, 5.219, 11.993], [1.665, 0.792, 5.623], [6.304, 0.078, 15.051], [7.042, 0.408, 10.383], [1.586, 2.216, 6.385], [7.26, 4.726, 9.803], [9.775, 9.492, 11.982], [2.336, 8.826, 7.121], [7.619, 10.022, 9.165], [1.535, 3.244, 9.665], [7.77, 0.373, 6.224], [4.191, 5.452, 5.751], [4.292, 6.122, 13.748], [1.474, 7.513, 7.598], [3.308, 4.199, 11.914], [8.383, 5.905, 6.045], [7.542, 0.557, 7.819], [5.347, 9.317, 7.571], [9.937, 8.491, 5.835], [5.214, 8.133, 8.686], [2.143, 9.734, 5.76], [10.363, 3.308, 11.649], [5.606, 8.302, 12.973], [3.995, 8.401, 9.7], [10.365, 9.934, 10.541], [5.153, 6.782, 7.771], [8.458, 3.424, 7.91], [2.11, 1.842, 11.756], [2.932, 2.97, 8.825], [6.353, 1.084, 16.336], [5.375, 6.476, 6.174], [6.758, 6.207, 14.267], [8.534, 5.994, 7.67], [2.737, 7.494, 11.722], [9.028, 3.075, 6.412], [4.617, 1.881, 12.391], [9.841, 5.028, 9.693], [8.937, 9.77, 5.925], [1.589, 5.651, 14.506], [9.098, 7.178, 5.298], [3.725, 9.862, 5.319], [1.899, 6.135, 6.818], [9.193, 9.574, 9.437], [8.52, 4.809, 8.781], [5.708, 6.727, 13.128], [2.922, 4.879, 6.579], [5.168, 9.394, 5.943], [10.449, 7.977, 7.29], [4.15, 8.798, 16.109], [0.84, 8.941, 5.056], [6.065, 5.933, 11.74], [1.383, 9.333, 10.311], [0.04, 1.04, 10.361], [0.856, 2.33, 10.838], [6.382, 10.398, 5.51], [2.355, 1.893, 7.771], [2.459, 8.098, 10.274], [3.983, 2.511, 9.947], [5.909, 2.474, 13.184], [8.192, 1.866, 5.716], [3.512, 2.652, 11.532], [2.261, 3.598, 5.787], [1.796, 7.143, 9.132], [8.988, 4.465, 5.561], [10.052, 4.878, 11.31], [7.147, 4.766, 11.433], [3.964, 2.488, 23.519], [9.252, 2.874, 18.058], [2.675, 4.242, 23.889], [2.743, 9.424, 19.652], [1.298, 4.24, 22.419], [0.176, 9.491, 22.122], [7.956, 5.984, 21.928], [7.95, 9.486, 21.928], [4.18, 2.287, 18.132], [3.96, 9.488, 23.519], [7.67, 7.459, 17.386], [5.429, 5.99, 22.121], [5.115, 7.739, 23.94], [9.557, 6.101, 18.76], [2.702, 9.489, 21.936], [5.41, 4.009, 18.305], [4.34, 9.526, 17.629], [8.711, 8.951, 16.752], [6.117, 5.893, 18.726], [7.92, 7.737, 23.88], [5.109, 7.496, 16.373], [9.282, 0.562, 16.846], [1.298, 7.742, 22.421], [6.726, 4.111, 20.283], [2.67, 0.739, 23.89], [0.154, 0.704, 18.398], [1.662, 7.77, 20.372], [3.966, 5.988, 23.517], [3.908, 4.27, 19.735], [6.549, 4.24, 22.414], [1.538, 0.727, 20.316], [10.361, 7.741, 23.944], [5.116, 4.239, 23.941], [2.672, 7.742, 23.892], [9.241, 4.151, 20.248], [9.587, 9.201, 18.613], [9.209, 9.488, 23.512], [2.706, 5.992, 21.935], [0.178, 2.491, 22.123], [5.425, 9.491, 22.124], [10.269, 8.019, 15.688], [9.211, 2.49, 23.512], [5.454, 0.72, 18.462], [8.029, 2.386, 16.504], [5.112, 0.74, 23.943], [2.905, 6.153, 19.803], [7.919, 0.742, 23.876], [10.359, 0.74, 23.94], [1.4, 6.764, 16.268], [4.044, 0.522, 19.905], [7.922, 4.242, 23.889], [8.946, 2.893, 14.885], [6.542, 0.741, 22.411], [7.953, 2.498, 21.928], [8.133, 9.649, 19.871], [0.181, 5.992, 22.128], [10.363, 4.238, 23.943], [9.32, 0.865, 19.956], [1.296, 0.74, 22.419], [9.21, 5.988, 23.514], [1.257, 2.528, 18.438], [1.63, 9.934, 18.107], [6.545, 7.74, 22.411], [6.9, 9.682, 18.252], [5.858, 7.811, 18.22], [0.686, 5.803, 11.919], [4.199, 7.77, 19.619], [2.704, 2.487, 21.937], [7.937, 5.848, 19.779], [5.426, 2.491, 22.123], [8.13, 2.54, 19.872], [6.738, 0.706, 20.295], [2.829, 2.411, 19.73], [10.165, 8.755, 13.777], [4.32, 4.801, 16.817], [2.537, 5.809, 12.739], [5.447, 3.397, 14.387], [0.04, 4.11, 14.706], [2.698, 8.256, 15.702], [2.197, 6.544, 18.032], [7.527, 9.534, 15.189], [0.115, 4.369, 18.668], [6.357, 9.644, 11.756], [7.16, 7.791, 20.226], [5.626, 5.093, 15.422], [1.466, 4.494, 20.217], [4.818, 9.885, 15.08], [0.55, 4.977, 16.8], [2.144, 1.99, 15.388], [6.777, 3.329, 12.093], [6.563, 1.062, 13.743], [6.748, 2.339, 18.397]]}, "structure_after_r2SCAN": {"cell_angstrom": [10.5, 10.5, 29.0], "elements": "O O O O O O O O Si O Si O O O Si O Si O O Si O Si O O Si Si Si O O O Si O O O Si O Si O O O Si O O O O O O O O Si Si Si Si O Si O O O O Si O O Si O Si O Si O O O Si Si Hf O O Hf Hf O O O O Hf O O O O O Hf O Hf O O O O Hf O O Hf O Hf O Hf O O O O O O Hf O O O O Hf Hf Hf O Hf O O Hf O O O Hf O Hf O O O Hf Hf O O Hf O Hf O O O Hf O Hf O Sn Hg O Sn O Hg O O O Sn Hg O Sn O O O Hg O O O", "tags": "00101010110110110010100000011110010101010110100010100010111100111010101121212222121221211112112121121212221122221211212211212212212211211112121111111111111111111111", "positions_angstrom": [[5.346, 7.885, 5.375], [6.791, 5.822, 5.776], [6.723, 8.613, 9.317], [0.037, 2.566, 6.591], [7.131, 4.807, 16.604], [3.437, 4.273, 8.01], [8.643, 5.508, 11.948], [1.665, 0.792, 5.623], [6.616, 0.796, 15.1], [7.087, 0.551, 10.337], [1.586, 2.216, 6.385], [7.245, 4.885, 9.789], [9.827, 9.43, 11.887], [2.336, 8.826, 7.121], [7.615, 10.062, 9.142], [1.537, 3.276, 9.69], [7.77, 0.373, 6.224], [4.191, 5.452, 5.751], [4.386, 6.415, 13.676], [1.474, 7.513, 7.598], [3.345, 4.452, 11.909], [8.383, 5.905, 6.045], [7.542, 0.557, 7.819], [5.347, 9.317, 7.571], [9.937, 8.491, 5.835], [5.214, 8.133, 8.686], [2.143, 9.734, 5.76], [10.314, 3.443, 11.703], [5.425, 8.737, 13.032], [3.998, 8.434, 9.687], [10.383, 10.044, 10.479], [5.153, 6.782, 7.771], [8.458, 3.424, 7.91], [2.089, 2.096, 11.908], [2.932, 2.97, 8.825], [6.694, 1.809, 16.392], [5.375, 6.476, 6.174], [6.876, 6.727, 14.099], [8.534, 5.994, 7.67], [2.65, 7.794, 11.72], [9.028, 3.075, 6.412], [4.609, 2.214, 12.544], [9.848, 5.033, 9.692], [8.937, 9.77, 5.925], [1.732, 6.388, 14.494], [9.098, 7.178, 5.298], [3.725, 9.862, 5.319], [1.899, 6.135, 6.818], [9.193, 9.679, 9.425], [8.52, 4.809, 8.781], [5.721, 7.16, 13.013], [2.922, 4.879, 6.579], [5.168, 9.394, 5.943], [10.449, 7.977, 7.29], [4.507, 9.547, 16.141], [0.84, 8.941, 5.056], [6.144, 6.462, 11.601], [1.408, 9.528, 10.17], [0.017, 1.153, 10.495], [0.835, 2.461, 10.913], [6.382, 10.398, 5.51], [2.355, 1.893, 7.771], [2.441, 8.266, 10.193], [3.946, 2.574, 10.028], [5.868, 2.953, 13.235], [8.192, 1.866, 5.716], [3.491, 2.869, 11.585], [2.261, 3.598, 5.787], [1.765, 7.214, 9.163], [8.988, 4.465, 5.561], [10.052, 5.0, 11.3], [7.152, 5.187, 11.376], [4.288, 3.341, 23.568], [9.546, 3.75, 18.119], [2.999, 5.094, 23.938], [3.09, 10.231, 19.749], [1.623, 5.093, 22.468], [0.501, 10.343, 22.172], [8.28, 6.836, 21.978], [8.275, 10.338, 21.977], [4.518, 3.094, 18.084], [4.285, 10.341, 23.569], [8.021, 8.204, 17.505], [5.754, 6.842, 22.17], [5.439, 8.591, 23.989], [9.829, 6.892, 18.733], [3.027, 10.341, 21.986], [5.822, 4.794, 18.364], [4.712, 10.327, 17.633], [9.027, 9.742, 16.832], [6.389, 6.691, 18.74], [8.245, 8.59, 23.93], [5.455, 8.256, 16.41], [9.609, 1.369, 16.941], [1.622, 8.594, 22.47], [7.05, 4.933, 20.257], [2.994, 1.591, 23.94], [0.507, 1.418, 18.498], [1.97, 8.602, 20.371], [4.291, 6.841, 23.566], [4.207, 5.059, 19.673], [6.874, 5.092, 22.463], [1.858, 1.587, 20.317], [10.685, 8.594, 23.993], [5.441, 5.092, 23.991], [2.997, 8.594, 23.942], [9.558, 5.061, 20.31], [9.931, 10.006, 18.691], [9.533, 10.341, 23.561], [3.03, 6.845, 21.985], [0.503, 3.343, 22.172], [5.749, 10.343, 22.173], [10.535, 8.721, 15.775], [9.535, 3.342, 23.562], [5.832, 1.492, 18.47], [8.38, 3.099, 16.579], [5.437, 1.592, 23.993], [3.174, 6.983, 19.86], [8.244, 1.594, 23.926], [10.684, 1.592, 23.99], [1.731, 7.588, 16.24], [4.387, 1.396, 19.914], [8.246, 5.094, 23.939], [9.252, 3.671, 14.934], [6.866, 1.593, 22.461], [8.277, 3.35, 21.978], [8.457, 10.482, 19.952], [0.506, 6.844, 22.177], [10.688, 5.09, 23.992], [9.646, 1.702, 19.998], [1.62, 1.593, 22.468], [9.535, 6.84, 23.564], [1.641, 3.317, 18.386], [2.002, 10.685, 18.166], [6.869, 8.593, 22.46], [7.279, 10.476, 18.276], [6.158, 8.614, 18.243], [0.728, 5.864, 11.975], [4.489, 8.587, 19.62], [3.029, 3.339, 21.986], [8.185, 6.705, 19.837], [5.751, 3.343, 22.172], [8.471, 3.363, 19.948], [7.074, 1.54, 20.308], [3.208, 3.19, 19.813], [10.19, 8.924, 13.698], [4.623, 5.646, 16.81], [2.603, 6.103, 12.638], [5.371, 3.824, 14.5], [0.094, 5.073, 14.619], [3.024, 9.04, 15.755], [2.475, 7.27, 18.015], [7.835, 10.248, 15.28], [0.411, 5.183, 18.721], [6.319, 9.893, 11.715], [7.456, 8.629, 20.234], [5.839, 5.586, 15.269], [1.78, 5.308, 20.214], [5.14, 10.612, 15.094], [0.913, 5.666, 16.828], [2.803, 4.106, 16.702], [6.632, 3.868, 12.158], [6.804, 1.716, 13.776], [7.102, 3.129, 18.431]]}, "run_times": ["melt and quench of 2 cells with the learned potential PET-MAD, 64 runs (164 atoms): 2,399 to 5,592 s each on 4 vCPUs (AMD EPYC, Intel Xeon).", "r²SCAN relaxation, 123 runs (164 atoms): 128 to 1,615 s each on 16 vCPUs (AMD EPYC, Intel Xeon).", "HSE06 single point, 4 runs (164 atoms): 412 to 1,012 s each on 16 vCPUs (AMD EPYC, Intel Xeon)."]}